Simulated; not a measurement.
{"formula": "Sr2Ni3F10", "space_group": "C2/m", "property": "magnetic ground state among collinear orders", "method": {"name": "r²SCAN+U (U = 2.4 eV on Ni)", "program": "dft", "known_error": "On oxides and halides with a U in our tests, it told rightly whether a magnet has a net moment or is an antiferromagnet in 158 of 184, missed measured ordered moments by 0.3 μB on average, and gave an order to 10 of 11 that really have none. Its competing phases and elements may have used any of our builds. Put on one zero, their energies agreed within 0.13 meV per atom in nine of ten, but about one magnetic run in fifty ended in another state."}, "notes": ["The moments are spins alone, and a site's is that within a sphere whose radius is about 0.4 of its atom's shortest bond.", "A label such as Ni1 counts that element's sites, in the structure's order.", "In our tests on five chlorides and bromides, the gap in r²SCAN with a U was up to 1.5 eV too narrow. We have tested no fluoride, whose gap may be several eV too narrow."], "caution": "Some of these results are doubtful; see the notes after them.", "structure": {"cell": {"a": 18.056, "b": 5.846, "c": 7.513, "beta": 110.76}, "sites": [["Sr", "4i", 0.1144, 0, 0.7136], ["Sr", "4i", 0.2209, 0, 0.3226], ["Ni", "4g", 0, 0.2418, 0], ["Ni", "4i", 0.3219, 0, 0.9733], ["Ni", "4i", 0.4252, 0, 0.5397], ["F", "4e", 0.25, 0.25, 0], ["F", "4h", 0, 0.2611, 0.5], ["F", "4i", 0.0104, 0, 0.1926], ["F", "4i", 0.2588, 0, 0.7031], ["F", "4i", 0.3656, 0, 0.256], ["F", "4i", 0.4844, 0, 0.8159], ["F", "8j", 0.1154, 0.2291, 0.0431], ["F", "8j", 0.1514, 0.2547, 0.4729]], "relaxed_in": "r²SCAN+U (U = 2.4 eV on Ni)", "starting_structure": "a calculated one from the Alexandria database"}, "values": {"magnetic_order": "antiferromagnetic", "kind_of_order_is_decided_in_this_method": true, "net_moment_μB_per_formula_unit": 0.0, "site_moments_μB": {"Ni1": [1.74, -1.74], "Ni2": [1.72, -1.72], "Ni3": [1.74, -1.74], "F3": [0.07, -0.07], "F4": [0.04, -0.04], "F8": [0.03, -0.03]}, "list_of_orders": [{"order": "the ground state's order (spins opposed in none of the Ni1–Ni1 pairs at 2.83 Å, all of the Ni3–Ni3 pairs at 2.97 Å, all of the Ni1–Ni2 pairs at 3.49 Å, all of the Ni1–Ni3 pairs at 3.57 Å, all of the Ni2–Ni3 pairs at 4.00 Å and all of the Ni2–Ni2 pairs at 4.02 Å)", "energy_meV_per_magnetic_atom": -19.6}, {"order": "spins opposed in none of the Ni1–Ni1 pairs at 2.83 Å, none of the Ni3–Ni3 pairs at 2.97 Å, none of the Ni1–Ni2 pairs at 3.49 Å, all of the Ni1–Ni3 pairs at 3.57 Å, all of the Ni2–Ni3 pairs at 4.00 Å and all of the Ni2–Ni2 pairs at 4.02 Å", "energy_meV_per_magnetic_atom": -19.0}, {"order": "spins opposed in none of the Ni1–Ni1 pairs at 2.83 Å, all of the Ni3–Ni3 pairs at 2.97 Å, half of the Ni1–Ni2 pairs at 3.49 Å, half of the Ni1–Ni3 pairs at 3.57 Å, all of the Ni2–Ni3 pairs at 4.00 Å and all of the Ni2–Ni2 pairs at 4.02 Å", "energy_meV_per_magnetic_atom": -17.9}, {"order": "parallel spins", "energy_meV_per_magnetic_atom": 0}]}, "ground_state": {"method": "r²SCAN+U", "program": "dft", "energy_above_hull_meV_per_atom": 31}, "notes_on_the_results": {"notes": ["By their coarse meshes of k-points, the list's energies can be several meV off.", "Spins are parallel out to 2.83 Å, and opposed in all of the Ni3–Ni3 pairs at 2.97 Å and in none of the Ni1–Ni1 pairs at 3.02 Å. The pairs that F bridges at over 140° are Ni–F–Ni at 4.00 Å (172°) and 4.02 Å (180°), all opposed.", "This is the lowest state found from 44 collinear starts. The list's distances and energies, per Ni, are from rougher runs with fewer k-points, on the structure relaxed from parallel spins. With the full k-points, and relaxed only where that promised a gain, this state lies 19.6 meV per Ni below parallel spins. Relaxing this order promised next to no gain, so its structure is the one to which the parallel start relaxed. The list leaves out further states, from −17.6 up."]}}